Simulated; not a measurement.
{"series": "Be on Zr's site in different crystals", "what_changes": "the host, in order of its band gap", "about": "These values are gathered from the members' own records, and the series may have further members that aren't given here. A pair of members is compared in the methods that have both. The methods disagree on it if two put it in opposite orders, each by more than any stated margin, and it's otherwise too close to tell if one is within that margin. Signs are counted likewise. A percentage is null where the mean size is within the margin. Agreement between methods doesn't show that they're right.", "quantities": [{"quantity": "the donor level, at which it stops being positive, in eV below the conduction-band bottom", "methods_and_checks": ["Each member is one guest atom in a supercell at one k-point, corrected for the cell's size, and usually by a larger cell in r²SCAN, which in narrow gaps has four. With VASP its structures were searched for in PBEsol and relaxed in r²SCAN, with rVV10 where that is named. The hybrids HSE06 and DD-RSH-CAM, in our DFT code, start mainly from those and from each other's, and r²SCAN's levels are set against HSE06's band edges, so the three aren't independent. Spin–orbit coupling is left out. Where an element has several sites, members may be on different ones. A value that isn't settled is left out, and the members' own records have further doubts. On 104 measured levels r²SCAN was 14% of the gap off on average, which passed our mark. It missed on 3d metals on a site and in Ge. On 105 measured levels HSE06 was 13% of the gap off on average, which passed our mark. It missed on 3d metals on a site, on interstitials and in Ge. On 98 measured levels DD-RSH-CAM was 16% of the gap off on average, which passed our mark. It missed on 3d metals on a site, on interstitials, in Ge, on single acceptors, on interstitial hydrogen and on 3d metals. The tests of the method as it's run here weren't blind: the calculation, and our rules for which values count, were refined after results on those cases had been seen, though nothing was fitted to them. In earlier blind tests against measurement, all three passed our mark on hydrogen and missed it on single donors, and r²SCAN passed it on 3d metals and missed it on single acceptors. A level in the gap is never negative, so the tally of signs says nothing here."], "members": [{"member": "Pb2ZrTiO6 (R3m)", "note": "None is counted, though there may be one, in each method."}, {"member": "PbZrO3 (Pbam)", "note": "None is counted, though there may be one, in r²SCAN and HSE06. It isn't settled in DD-RSH-CAM. The host is probably unstable at 0 K."}, {"member": "HfZrO4 (Cmmm)", "note": "It is (+2/−1) in r²SCAN. It is (+2/−2) in HSE06 and DD-RSH-CAM. It rests on a trapped carrier's orbital in r²SCAN.", "r²SCAN": 4.22, "HSE06": 4.11, "DD-RSH-CAM": 4.51}, {"member": "ZrO2 (Pca2_1)", "r²SCAN": 4.4, "HSE06": 4.32, "DD-RSH-CAM": 4.48}, {"member": "HfZrO4 (P2_1)", "note": "It was also given starting structures that our other runs suggested, which other members may have lacked.", "r²SCAN": 4.68, "HSE06": 4.61, "DD-RSH-CAM": 4.79}, {"member": "ZrO2 (P4_2/nmc)", "note": "It is (+2/−2) in each method.", "r²SCAN": 4.08, "HSE06": 3.98, "DD-RSH-CAM": 4.31}, {"member": "ZrSiO4 (I4_1/amd)", "note": "It is (+2/0) in HSE06 and DD-RSH-CAM. It isn't settled in r²SCAN.", "HSE06": 5.32, "DD-RSH-CAM": 5.85}], "agreement": {"margin": 0.05, "all methods": {"on_each_member's_sign": {"agree": 5, "disagree": 0}, "on_each_pair's_order": {"agree": 9, "disagree": 0, "too_close_to_tell": 1}}, "DD-RSH-CAM against HSE06": {"on_each_member's_sign": {"agree": 5, "disagree": 0}, "on_each_pair's_order": {"agree": 9, "disagree": 0, "too_close_to_tell": 1}, "mean_difference": 0.32, "mean_absolute_difference_as_percent_of_the_mean_size": 7.2, "mean_absolute_difference_in_changes_between_members_as_percent_of_their_mean_size": 30.2}, "r²SCAN against HSE06": {"on_each_member's_sign": {"agree": 4, "disagree": 0}, "on_each_pair's_order": {"agree": 6, "disagree": 0}, "mean_difference": 0.09, "mean_absolute_difference_as_percent_of_the_mean_size": 2.1, "mean_absolute_difference_in_changes_between_members_as_percent_of_their_mean_size": 6.7}}}, {"quantity": "the acceptor level, at which it turns negative, in eV above the valence-band top", "methods_and_checks": ["Each member is one guest atom in a supercell at one k-point, corrected for the cell's size, and usually by a larger cell in r²SCAN, which in narrow gaps has four. With VASP its structures were searched for in PBEsol and relaxed in r²SCAN, with rVV10 where that is named. The hybrids HSE06 and DD-RSH-CAM, in our DFT code, start mainly from those and from each other's, and r²SCAN's levels are set against HSE06's band edges, so the three aren't independent. Spin–orbit coupling is left out. Where an element has several sites, members may be on different ones. A value that isn't settled is left out, and the members' own records have further doubts. On 104 measured levels r²SCAN was 14% of the gap off on average, which passed our mark. It missed on 3d metals on a site and in Ge. On 105 measured levels HSE06 was 13% of the gap off on average, which passed our mark. It missed on 3d metals on a site, on interstitials and in Ge. On 98 measured levels DD-RSH-CAM was 16% of the gap off on average, which passed our mark. It missed on 3d metals on a site, on interstitials, in Ge, on single acceptors, on interstitial hydrogen and on 3d metals. The tests of the method as it's run here weren't blind: the calculation, and our rules for which values count, were refined after results on those cases had been seen, though nothing was fitted to them. In earlier blind tests against measurement, all three passed our mark on hydrogen and missed it on single donors, and r²SCAN passed it on 3d metals and missed it on single acceptors. A level in the gap is never negative, so the tally of signs says nothing here."], "members": [{"member": "Pb2ZrTiO6 (R3m)", "note": "It is (0/−2) in HSE06 and DD-RSH-CAM. It isn't settled in r²SCAN.", "HSE06": 0.53, "DD-RSH-CAM": 0.84}, {"member": "PbZrO3 (Pbam)", "note": "It is (0/−2) in r²SCAN and HSE06. It isn't settled in DD-RSH-CAM. The host is probably unstable at 0 K.", "r²SCAN": 0.68, "HSE06": 0.6}, {"member": "HfZrO4 (Cmmm)", "note": "It is (+2/−1) in r²SCAN. It is (+2/−2) in HSE06 and DD-RSH-CAM. It rests on a trapped carrier's orbital in r²SCAN.", "r²SCAN": 1.08, "HSE06": 1.25, "DD-RSH-CAM": 2.01}, {"member": "ZrO2 (Pca2_1)", "note": "It is (0/−2) in each method.", "r²SCAN": 1.5, "HSE06": 1.6, "DD-RSH-CAM": 2.2}, {"member": "HfZrO4 (P2_1)", "note": "It is (0/−2) in each method. It was also given starting structures that our other runs suggested, which other members may have lacked.", "r²SCAN": 1.45, "HSE06": 1.58, "DD-RSH-CAM": 2.23}, {"member": "ZrO2 (P4_2/nmc)", "note": "It is (+2/−2) in each method.", "r²SCAN": 1.63, "HSE06": 1.73, "DD-RSH-CAM": 2.33}, {"member": "ZrSiO4 (I4_1/amd)", "note": "It is (0/−2) in HSE06. It isn't settled in r²SCAN.", "HSE06": 1.52, "DD-RSH-CAM": 2.46}], "agreement": {"margin": 0.05, "all methods": {"on_each_member's_sign": {"agree": 7, "disagree": 0}, "on_each_pair's_order": {"agree": 15, "disagree": 3, "too_close_to_tell": 1}}, "DD-RSH-CAM against HSE06": {"on_each_member's_sign": {"agree": 6, "disagree": 0}, "on_each_pair's_order": {"agree": 11, "disagree": 3, "too_close_to_tell": 1}, "mean_difference": 0.643, "mean_absolute_difference_as_percent_of_the_mean_size": 47.0, "mean_absolute_difference_in_changes_between_members_as_percent_of_their_mean_size": 51.8}, "r²SCAN against HSE06": {"on_each_member's_sign": {"agree": 5, "disagree": 0}, "on_each_pair's_order": {"agree": 9, "disagree": 0, "too_close_to_tell": 1}, "mean_difference": -0.084, "mean_absolute_difference_as_percent_of_the_mean_size": 8.6, "mean_absolute_difference_in_changes_between_members_as_percent_of_their_mean_size": 20.3}}}, {"quantity": "formation energy from the elements at 0 K, with the Fermi level in mid-gap, in eV", "methods_and_checks": ["The guest comes from its element at 0 K, and any atom that it replaces returns to its own, so no compound limits their chemical potentials. The Fermi level is in the middle of HSE06's gap, and each method has its own lowest charge there. The elements have r²SCAN's structures and magnetic orders in each method, but for weak moments and moves worth under 0.05 eV, and any change that r²SCAN found in a larger supercell is added in each. Unless it's noted otherwise, the r²SCAN and rev-vdW-DF2 values are VASP's, shifted by our DFT code's difference from it on single points in r²SCAN. The HSE06 value comes from the same code and supercells as its levels, with no dispersion forces. The rev-vdW-DF2 value comes from single points in VASP on r²SCAN's structures and spins, at each charge within 0.5 eV of the lowest in r²SCAN. HSE06's and rev-vdW-DF2's formation energies haven't been checked against measurements."], "members": [{"member": "Pb2ZrTiO6 (R3m)", "note": "HSE06's value rests on elemental Zr, and a hybrid is poorly suited to a metal with partly filled d bands.", "r²SCAN": 3.88, "HSE06": 3.84, "rev-vdW-DF2": 3.52}, {"member": "PbZrO3 (Pbam)", "note": "HSE06's value rests on elemental Zr, and a hybrid is poorly suited to a metal with partly filled d bands. The host is probably unstable at 0 K.", "r²SCAN": 5.01, "HSE06": 4.84, "rev-vdW-DF2": 4.65}, {"member": "ZrO2 (P2_1/c)", "note": "HSE06's value rests on elemental Zr, and a hybrid is poorly suited to a metal with partly filled d bands. It was also given starting structures that our other runs suggested, which other members may have lacked.", "r²SCAN": 5.96, "HSE06": 5.86, "rev-vdW-DF2": 5.45}, {"member": "HfZrO4 (Cmmm)", "note": "HSE06's value rests on elemental Zr, and a hybrid is poorly suited to a metal with partly filled d bands.", "r²SCAN": 5.75, "HSE06": 5.79, "rev-vdW-DF2": 5.23}, {"member": "HfZrO4 (P-1)", "note": "HSE06's value rests on elemental Zr, and a hybrid is poorly suited to a metal with partly filled d bands.", "r²SCAN": 5.79, "HSE06": 5.72, "rev-vdW-DF2": 5.34}, {"member": "ZrO2 (Pca2_1)", "note": "HSE06's value rests on elemental Zr, and a hybrid is poorly suited to a metal with partly filled d bands.", "r²SCAN": 5.72, "HSE06": 5.67, "rev-vdW-DF2": 5.17}, {"member": "HfZrO4 (P2_1)", "note": "HSE06's value rests on elemental Zr, and a hybrid is poorly suited to a metal with partly filled d bands. It was also given starting structures that our other runs suggested, which other members may have lacked.", "r²SCAN": 5.53, "HSE06": 5.5, "rev-vdW-DF2": 5.08}, {"member": "ZrO2 (P4_2/nmc)", "note": "HSE06's value rests on elemental Zr, and a hybrid is poorly suited to a metal with partly filled d bands.", "r²SCAN": 5.87, "HSE06": 5.87, "rev-vdW-DF2": 5.3}, {"member": "ZrSiO4 (I4_1/amd)", "note": "HSE06's value rests on elemental Zr, and a hybrid is poorly suited to a metal with partly filled d bands.", "r²SCAN": 7.21, "HSE06": 7.11, "rev-vdW-DF2": 6.69}], "agreement": {"margin": 0.1, "all methods": {"on_each_member's_sign": {"agree": 9, "disagree": 0}, "on_each_pair's_order": {"agree": 28, "disagree": 0, "too_close_to_tell": 8}}, "HSE06 against r²SCAN": {"on_each_member's_sign": {"agree": 9, "disagree": 0}, "on_each_pair's_order": {"agree": 29, "disagree": 0, "too_close_to_tell": 7}, "mean_difference": -0.0578, "mean_absolute_difference_as_percent_of_the_mean_size": 1.2, "mean_absolute_difference_in_changes_between_members_as_percent_of_their_mean_size": 7.7}, "rev-vdW-DF2 against r²SCAN": {"on_each_member's_sign": {"agree": 9, "disagree": 0}, "on_each_pair's_order": {"agree": 29, "disagree": 0, "too_close_to_tell": 7}, "mean_difference": -0.477, "mean_absolute_difference_as_percent_of_the_mean_size": 8.5, "mean_absolute_difference_in_changes_between_members_as_percent_of_their_mean_size": 9.6}}}]}